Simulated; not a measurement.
{"formula": "Ti2FeRhSb2", "space_group": "R3m", "property": "Bader charges", "method": {"name": "r²SCAN, with Bader's analysis of the density", "program": "our DFT code", "known_error": "In our tests on over 100 crystals, our DFT code's and VASP's mean charges of an element differed by 0.01 e in the median, and by about 0.3 e at most, in perchlorates, where our DFT code's match a calculation with all the electrons."}, "notes": ["Sites are numbered by element in the order of the structure's list, and are given only where an element's atoms differ by 0.05 e or more.", "A Bader charge is not an oxidation state: in a salt it's usually smaller, and in an alloy it also counts how the atoms share the space.", "Our own script averages the atoms' charges, and gives any maximum of the density on a bond between two like atoms of a non-metal or metalloid to those atoms.", "Electrons between the atoms, as in an electride, count as an atom's unless the density has a maximum there.", "The values leave out spin–orbit coupling.", "The remaining notes are on the crystal's structure and ground state.", "r²SCAN puts the magnetic metals Cr, Fe and Co too low in energy beside many of their compounds, so one that has been made can seem unstable, most of all where that element is among its competing phases.", "r²SCAN can give a metal moments that are too large, or that the real one lacks, and can choose the wrong order."], "structure": {"cell": {"a": 4.254, "c": 21.157}, "sites": [["Ti", "3a", 0, 0, 0], ["Ti", "3a", 0, 0, 0.4957], ["Fe", "3a", 0, 0, 0.1232], ["Rh", "3a", 0, 0, 0.6246], ["Sb", "3a", 0, 0, 0.2437], ["Sb", "3a", 0, 0, 0.7498]], "relaxed_in": "r²SCAN", "starting_structure": "a calculated one, made by putting other elements into a structure from the Materials Project or the Crystallography Open Database and relaxing it with the learned potential PET-OMat"}, "values": {"mean_charges_e": {"Ti": 1.37, "Fe": -0.61, "Rh": -1.29, "Sb": -0.42}, "charges_of_unlike_sites_e": {"Ti1": 1.42, "Ti2": 1.32, "Sb1": -0.29, "Sb2": -0.54}, "mean_basin_volumes_Å3": {"Ti": 11.4, "Fe": 15.7, "Rh": 21.4, "Sb": 25.4}}, "ground_state": {"method": "r²SCAN", "program": "our DFT code", "energy_above_hull_meV_per_atom": 21, "magnetic_order": "antiferromagnetic"}, "run_times": {"this_property": ["Our DFT code, r²SCAN single point with Bader charges (12 atoms, 432 k-points, spin-polarised): 47 s on 16 vCPUs (AMD EPYC)."]}}